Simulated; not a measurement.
{"formula": "Nb2O5", "space_group": "C2/m", "property": "dielectric response", "method": {"name": "r²SCAN perturbation theory, at 0 K", "program": "dft", "known_error": "In our tests against measurements, in r²SCAN, electronic permittivities under 5, in transition metals' compounds, were typically 10% off (4 crystals), and static ones from 20 to 40 were 16% off (20, mostly measured at room temperature)."}, "notes": ["The indices and the reflectance, at normal incidence, hold well below the gap and above the vibrations, and the polarisability is by Clausius and Mossotti's relation. A single permittivity is a mean over directions, and the single index and the reflectance follow from the mean electronic permittivity. The principal indices are listed lowest first, and the birefringence is their spread.", "Tensors have x along a and y in the plane of a and b, and a Born tensor is that of the atom at its site's listed position, with a row for each direction of the field. An element's sites are numbered in the structure's order.", "The listed frequencies are harmonic, at Γ and transverse, with each degenerate set given once. Stability away from Γ wasn't calculated.", "The remaining notes are on the crystal's structure and ground state.", "The gap in r²SCAN is typically 20 to 30% too narrow, by our tests."], "caution": "The crystal's structure or ground state is in some doubt; see the notes after the results.", "values": {"static_permittivity": 21.7, "electronic_permittivity": 4.71, "ionic_permittivity": 16.9, "refractive_index": 2.17, "principal_refractive_indices": [2.139, 2.155, 2.219], "birefringence": 0.079, "reflectance_below_the_gap": 0.136, "electronic_polarisability_Å3_per_formula_unit": 13.0, "static_permittivity_tensor": [[25.9, 0, 3.3], [0, 26.3, 0], [3.3, 0, 12.8]], "electronic_permittivity_tensor": [[4.7, 0, 0.17], [0, 4.65, 0], [0.17, 0, 4.8]], "born_charges_e": [{"site": "Nb", "mean": 6.88, "tensor": [[6.95, 0, 0.36], [0, 6.74, 0], [0.35, 0, 6.95]]}, {"site": "O1", "mean": -2.88, "tensor": [[-6.66, 0, -0.92], [0, -0.86, 0], [-0.89, 0, -1.13]]}, {"site": "O2", "mean": -2.47, "tensor": [[-1.08, 0, -0.2], [0, -1.08, 0], [-0.06, 0, -5.25]]}, {"site": "O3", "mean": -2.97, "tensor": [[-2.54, 0, 0.3], [0, -5.23, 0], [0.15, 0, -1.13]]}], "infrared_active_frequencies_cm-1": [154, 215, 225, 304, 317, 373, 485, 706, 825], "permittivity_that_each_adds": [0.51, 4.12, 4.46, 0.28, 1.7, 1.85, 2.25, 1.36, 0.42], "other_optical_frequencies_cm-1": [125, 137, 226, 234, 299, 354, 498, 640, 728], "highest_polar_longitudinal_frequency_cm-1": 988}, "measured": ["Measured: highest zone-centre phonon 995 cm⁻¹ (N, 298 K).", "Measured on Nb2O5 (B, C2/c): refractive index 2.64 (at 632.8 nm).", "Measured on Nb2O5 (amorphous): static permittivity 41.4 (ac value).", "Measured on Nb2O5 (amorphous): static permittivity 40."], "structure": {"cell": {"a": 12.895, "b": 3.824, "c": 3.983, "beta": 90.7}, "sites": [["Nb", "4i", 0.1464, 0, 0.0665], ["O", "2a", 0, 0, 0], ["O", "4i", 0.1488, 0, 0.5121], ["O", "4i", 0.3152, 0, 0.996]], "relaxed_in": "r²SCAN", "starting_structure": "a calculated one from the Materials Project"}, "ground_state": {"method": "r²SCAN", "program": "dft", "energy_above_hull_meV_per_atom": 8, "magnetic_order": "none"}, "notes_on_the_results": {"notes": ["Of the 16.9 that the ions add to the mean permittivity, 4.46 comes from the vibration at 225 cm⁻¹ (kinetic energy 75% O and 25% Nb), 4.12 from that at 215 cm⁻¹ (81% O and 19% Nb) and 2.25 from that at 485 cm⁻¹ (95% O). The lowest vibration that adds 0.1 or more is at 154 cm⁻¹ (100% O), and adds 0.51. The polar vibrations' mean frequency, weighted by what each adds and taken over inverse squares, is 263 cm⁻¹.", "The lowest optical vibration's kinetic energy is 81% Nb and 19% O, and the highest one's 99% O.", "The structure's symmetry forbids piezoelectricity.", "The remaining notes are on the crystal's structure and ground state.", "The crystal lies 8 meV per atom above another structure of this formula, a measured one (COD 1528678) in space group C2/c."]}, "run_times": {"this_property": ["r²SCAN DFPT Γ-point phonons, permittivity and Born charges with their ground state (7 atoms, 100 k-points, 120-point k-mesh for the field's response in a reduced basis): 51 s on 16 vCPUs (AMD EPYC)."]}}